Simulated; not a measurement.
{"formula": "C7H4O2ClF", "space_group": "P-1", "property": "effective masses", "method": {"name": "r²SCAN+rVV10 without spin–orbit coupling or phonons, as the bare bands' conductivity masses, averaged over each edge's carriers at 300 K", "program": "The DFT code and BoltzTraP2 26.3.1"}, "notes": ["A carrier's mass is the harmonic mean over directions.", "The distance to the next band is the least at one k-point, among the states within 0.1 eV of the edge.", "Values are capped at 50 mₑ. A heavier mass is only rough, and the interpolation's noise can make it far too light.", "Coordinates of k are in the reciprocal axes of the conventional cell.", "The remaining notes are on the crystal's structure and ground state.", "In a crystal of molecules, the gap in r²SCAN+rVV10 was typically 35 to 45% narrower than by G₀W₀ in our tests."], "values": {"electron_mass_mₑ": 5.2, "electron_masses_by_direction_mₑ": {"at 4° from b": 2.7, "at 3° from the normal to the bc plane": 5.2, "normal to the ab plane": "over 50"}, "electron_density_of_states_mass_mₑ": 4.9, "effective_density_of_conduction_states_at_300_K_per_cm3": 2.7e+20, "conduction_bottom_at": "zone-boundary point k = (0.5, 0, 0.5)", "distance_to_the_next_conduction_band_eV": 0.25, "hole_mass_mₑ": 6.8, "hole_masses_by_direction_mₑ": {"at 5° from a": 2.6, "at 12° from the normal to the ac plane": 18, "at 2° from the normal to the ab plane": "over 50"}, "hole_density_of_states_mass_mₑ": 9.1, "effective_density_of_valence_states_at_300_K_per_cm3": 6.9e+20, "valence_top_at": "zone-boundary point k = (0, 0.5, 0.5)", "distance_to_the_next_valence_band_eV": 0.0}, "structure": {"cell": {"a": 3.646, "b": 7.672, "c": 11.869, "alpha": 77.06, "beta": 86.29, "gamma": 77.33}, "sites": [["C", "2i", 0.0058, 0.0685, 0.2301], ["C", "2i", 0.0338, 0.3009, 0.7023], ["C", "2i", 0.1245, 0.7629, 0.1891], ["C", "2i", 0.1402, 0.0027, 0.6633], ["C", "2i", 0.1389, 0.9489, 0.1581], ["C", "2i", 0.1625, 0.1842, 0.6276], ["C", "2i", 0.2793, 0.6454, 0.107], ["H", "2i", 0.0162, 0.2121, 0.2056], ["H", "2i", 0.2821, 0.2335, 0.5439], ["H", "2i", 0.2591, 0, 0.0748], ["H", "2i", 0.4347, 0.3618, 0.0338], ["O", "2i", 0.2453, 0.4859, 0.1188], ["O", "2i", 0.4605, 0.727, 0.018], ["Cl", "2i", 0.0866, 0.5233, 0.6534], ["F", "2i", 0.2707, 0.8909, 0.5907]], "relaxed_in": "r²SCAN+rVV10", "starting_structure": "a measured one from the Crystallography Open Database"}, "ground_state": {"method": "r²SCAN+rVV10", "program": "dft", "energy_above_hull_meV_per_atom": 231, "magnetic_order": "none"}, "notes_on_the_results": {"notes": ["Electrons, whose edge lies at the zone-boundary point k = (0.5, 0, 0.5): 2.66 mₑ at 4° from b, 5.19 at 3° from the normal to the bc plane and 79 normal to the ab plane, with a harmonic mean of 5.16. Their density-of-states mass, with all bands and valleys, is 4.89 mₑ. At the edge's own wavevector, the next band lies 0.46 eV higher. Among the states within 0.1 eV of the edge, that vertical distance falls to about 0.25 eV.", "Holes, whose edge lies at the zone-boundary point k = (0, 0.5, 0.5): 2.65 mₑ at 5° from a, 18.4 at 12° from the normal to the ac plane and 99 at 2° from the normal to the ab plane, with a harmonic mean of 6.79. Their density-of-states mass, with all bands and valleys, is 9.07 mₑ. At the edge's own wavevector, the next band lies 0.03 eV lower. Among the states within 0.1 eV of the edge, that vertical distance falls to zero."], "on_the_method": {"known_error": "We have no test on crystals of molecules or on bands as narrow as its electrons' and holes', whose masses depend strongly on the functional, and whose real carriers often hop as small polarons."}}, "run_times": {"this_property": ["r²SCAN+rVV10 single point with band energies, 6 runs (30 atoms, 36 k-points): from 6 s (bands at 1 k-point) to 18 s (bands at 298 k-points) on 16 vCPUs (AMD EPYC), summing to 79 s.", "BoltzTraP2, band interpolation and Boltzmann transport (30 atoms, 6 bands, 431 irreducible k-points): 10 s on 4 vCPUs (AMD EPYC).", "Together these used 22 vCPU-minutes."]}}